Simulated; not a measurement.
{"step": "SiH4* → SiH3* + H*", "covered_by": "CO*, 10 in the cell, or 8.6 a nm²", "face": "NiSi(111)", "about": "Part of a network of reactions for the thermal atomic layer deposition of NiSi on itself. The slab was cut from the crystal at rev-vdW-DF2's lattice (a = 5.156, b = 3.364, c = 5.600 Å), and is 8.2 Å thick, with its lowest 57% of atoms held and Ni and Si outermost. In rev-vdW-DF2 it had the lowest surface energy, by only 1 to 3%, of 39 endings of 9 low-index faces that aren't polar, each in its smallest cell, at chemical potentials midway between those of the film's equilibria with its two neighbouring solids. In rev-vdW-DF2's tests of this slab with Cl, CO and an adatom, a finer k-mesh than the energies' moved an energy of adsorption by up to 0.01 eV (0.8%), a wider cell (where the site was the same) by 0.009 eV (0.7%), and more held layers by 0.03 eV (2.3%), where the percentages are of those energies' mean size.", "method": "Plane-wave PAW DFT in our DFT code. rev-vdW-DF2 made the structures and vibrations, from starts that learned potentials proposed, and r²SCAN+rVV10, optB88-vdW and RPBE are single points on those structures. optB88-vdW is close kin to rev-vdW-DF2, so their agreement shows little. RPBE has no dispersion, so it binds large fragments too weakly, to the slab and to each other. A star marks what is adsorbed. Energies are electronic, with no zero-point energy unless they say so. PET-MAD ran with D3 dispersion. The slab is Ni42Si48, with its lowest 51 atoms held, in a cell of 1.16 nm² by 25 Å, with a dipole correction. Its k-mesh is 2×2 shifted for structures and 3×3 shifted for energies, which are extrapolated from a Gaussian smearing of 0.2 eV. Each energy had a search for lower electronic states. rev-vdW-DF2's also tested for a magnet, and the other methods have spin only where it found one. In a bond or a structure the slab's atoms are marked (s) and the layer's (l), and z is from the slab's highest atom under the layer alone. Atoms count as bonded within 1.22 times the sum of their covalent radii plus 0.1 Å, and hollows of different stacking aren't told apart. Wavenumbers are with the slab held still, so by the reduced mass the stretch of a bond to one of its atoms is too low, by up to about half where that atom is much the lighter. The layer is held still too, so the stretch of a heavy atom's bond to one of its light atoms can be several times too low. The layer's copies are spectators, and whatever the equation names is added to them. Every structure has that same count, which stay whole on the slab but are arranged anew, and its energy is taken against the layer alone, as its own search arranged it, which needn't be the lowest way. What is added can squeeze the spectators into the rest of a small cell, which can cost more than on a wide face at this coverage. Only a metal atom that is added, bare or in a complex, may bond to spectators, and not if one of its ligands is their like. Any other bond to one counts as another species, and so as another step. Whether such a layer would form, or last at a process's temperature, isn't tested here. Each reactant and product is at its lowest found, in a cell of its own with the whole layer. But SiH4* was sought by landing the free molecule, so a lower form may lie behind a barrier. A path may pass through such a form, and the values still count from the given one.", "the_layer_alone_in_rev-vdW-DF2": {"copies_by_their_bonds": {"C to 1 Ni": 6, "C to 2 Si": 2, "C to 1 Ni and 3 Si; O to 1 Si": 2}, "it_rebuilds_the_face": "It moves atoms of the slab by up to about 0.8 Å."}, "search": "The learned potential PET-MAD began 18 scans and 40 guesses with the bonds half made, tried tops in 208 further arrangements of the spectators, and refined the lowest. DFT tried 3 of its lowest paths, and a lower one may exist. Moves between sites, of the spectators too, are taken to be faster than the step.", "known_errors": ["Against 15 barriers of small molecules on Ru, Rh, Ir and NiAl, derived from measurements (three are those of functionals that match molecular beams, one of them RPBE), the mean absolute error was 0.41 eV (46% of the mean size) in rev-vdW-DF2, 0.50 (55%) in r²SCAN+rVV10, 0.35 (39%) in optB88-vdW and 0.16 (18%) in RPBE. On average rev-vdW-DF2 put the 7 from the gas 0.56 eV (77%) too low, the 5 splittings on the surface 0.29 eV (31%) too low and the 3 recombinations 0.28 eV (22%) too high. In rev-vdW-DF2, 29 differences between them of over 0.2 eV (0.87 on average) were 58% off, and 86% had the right sign. So rev-vdW-DF2 missed our pass mark (0.2 eV and 25%, with differences under 50% off and 85% right in sign). RPBE met it. Trends between faces are barely tested. No measured case had a halogen, a precursor or a large ligand, or was on Mo or a silicide.", "That check is of clean faces. Among spectators only two values were checked, water's binding among O on Ru and CO's barrier to burning among O on Rh (with 0.44 of a layer, against the measured 0.5), and the mean absolute error was 0.18 eV (20% of the mean size) in rev-vdW-DF2, 0.33 (37%) in r²SCAN+rVV10, 0.18 (21%) in optB88-vdW and 0.27 (30%) in RPBE. These are too few for a pass.", "A lower arrangement may exist. A fragment that is no step's reactant has seldom had such a start.", "Of 161 random states and tops on covered faces, a search twice as long from another seed found one lower by over 0.1 eV for 29 (18%), by 1.12 eV at most, and only a higher one for 25. It found one for 1 of the 2 that had none.", "In 14 random cases with no spin in the narrower cells, VASP's r²SCAN+rVV10 gave the saddles' heights over their two ends within 0.008 eV of this program's on average (1.0% of their mean size), and 0.04 eV at worst."], "outcome": "The top is a saddle that was converged on DFT's forces, with a negative curvature along its mode. DFT relaxations from its two sides gave the structures before and after it. Those could stop at 0.05 eV/Å, so either may be a shelf and no true minimum.", "top_above_the_reactants_eV": {"covered": {"rev-vdW-DF2": 1.16, "r²SCAN+rVV10": 1.1, "optB88-vdW": 1.34, "RPBE": 1.73, "range": "0.63 eV, 47% of their mean size (0.24 eV without RPBE)"}, "clean": {"rev-vdW-DF2": 0.2, "r²SCAN+rVV10": 0.15, "optB88-vdW": 0.25, "RPBE": 0.25}}, "top_above_the_free_molecule_eV": {"covered": {"rev-vdW-DF2": 0.89, "r²SCAN+rVV10": 0.82, "optB88-vdW": 0.97, "RPBE": 1.92, "range": "1.10 eV, 96% of their mean size (0.15 eV without RPBE)", "signs": "agree"}, "clean": {"rev-vdW-DF2": -0.07, "r²SCAN+rVV10": -0.13, "optB88-vdW": -0.06, "RPBE": 0.38}}, "top_above_the_products_eV": {"covered": {"rev-vdW-DF2": 1.68, "r²SCAN+rVV10": 1.55, "optB88-vdW": 1.77, "RPBE": 2.12, "range": "0.57 eV, 32% of their mean size (0.22 eV without RPBE)"}, "clean": {"rev-vdW-DF2": 1.41, "r²SCAN+rVV10": 1.59, "optB88-vdW": 1.44, "RPBE": 1.44}}, "reaction_energy_eV": {"covered": {"rev-vdW-DF2": -0.52, "r²SCAN+rVV10": -0.45, "optB88-vdW": -0.44, "RPBE": -0.39, "range": "0.13 eV, 29% of their mean size (0.08 eV without RPBE)", "signs": "agree"}, "clean": {"rev-vdW-DF2": -1.21, "r²SCAN+rVV10": -1.43, "optB88-vdW": -1.19, "RPBE": -1.19}}, "rise_of_the_top_from_the_clean_face_eV": {"rev-vdW-DF2": 0.96, "r²SCAN+rVV10": 0.95, "optB88-vdW": 1.03, "RPBE": 1.53, "range": "0.58 eV, 52% of their mean size (0.08 eV without RPBE)", "signs": "agree"}, "rates": {"about": "By transition-state theory, at kT/h over the highest in free energy of the top and the two sides, with no tunnelling, diffusion or count of equivalent paths. Where two fragments meet, a constant is per site, and is to be multiplied by both coverages. The adsorbate's atoms vibrate harmonically on a rigid slab, with imaginary modes and those under 50 cm⁻¹ raised to that, which understates the entropy of what is loosely bound. They leave out the layer's own vibrations and the entropy of its arrangements.", "°C": [200, 300, 400], "forward": {"rev-vdW-DF2_zero_point_change_to_the_top_eV": -0.03, "rev-vdW-DF2_prefactor_over_the_top_at_300_°C_per_s": "1.7e+11", "log10_rate_constant_per_s": {"rev-vdW-DF2": [-0.8, 1.3, 2.8], "r²SCAN+rVV10": [-0.2, 1.8, 3.2], "optB88-vdW": [-2.7, -0.3, 1.4], "RPBE": [-6.9, -3.8, -1.5], "range": [6.7, 5.6, 4.7], "range_without_RPBE": [2.5, 2.1, 1.8]}}, "backward": {"rev-vdW-DF2_zero_point_change_to_the_top_eV": -0.05, "rev-vdW-DF2_prefactor_over_the_top_at_300_°C_per_s": "7.0e+12", "log10_rate_constant_per_s": {"rev-vdW-DF2": [-4.6, -1.5, 0.7], "r²SCAN+rVV10": [-3.2, -0.3, 1.7], "optB88-vdW": [-5.6, -2.3, 0.0], "RPBE": [-9.3, -5.4, -2.7], "range": [6.1, 5.1, 4.4], "range_without_RPBE": [2.4, 2.0, 1.7]}}, "from_the_gas": {"about": "Of an ideal gas that is trapped at every collision, and then either leaves or takes this step, on 15 sites a nm². It assumes a free way to where the path begins, which may be a ready hole in the layer, so the real chance may be orders of magnitude lower.", "collisions_per_site_and_s_at_10_Pa": [14000.0, 13000.0, 12000.0], "log10_chance_per_collision_if_the_way_in_is_free": {"rev-vdW-DF2": [-12.6, -10.8, -9.6], "r²SCAN+rVV10": [-12.0, -10.3, -9.1], "optB88-vdW": [-13.5, -11.6, -10.2], "RPBE": [-23.6, -19.9, -17.3], "range": [11.6, 9.6, 8.2], "range_without_RPBE": [1.5, 1.3, 1.1]}}}, "in_rev-vdW-DF2": {"apart": {"SiH4*": "it lies clear of the slab", "H*": "H to 1 Si", "SiH3*": "Si to 1 Si"}, "along_the_path": {"before": {"eV_against_the_top_on_the_structures_mesh": -0.25, "parting_Si1–H4_Å": 1.55, "bonded": "H to 1 Ni"}, "top": {"eV_against_the_top_on_the_structures_mesh": 0.0, "parting_Si1–H4_Å": 1.94, "bonded": "Si to 1 Ni; H to 1 Ni"}, "after": {"eV_against_the_top_on_the_structures_mesh": -0.08, "parting_Si1–H4_Å": 2.48, "bonded": "Si to 1 Ni; H to 1 Ni and 1 Si"}}, "at_the_top": {"bonds_to_the_slab_Å": {"Si1–Ni(s)": [2.42], "H4–Ni(s)": [1.51]}, "own_bonds_Å": {"Si1–H2": 1.49, "Si1–H3": 1.48, "Si1–H5": 1.49}, "bader_charge_e": 0.11, "bader_charges_e": {"Si1": 2.18, "H2": -0.62, "H3": -0.62, "H4": -0.23, "H5": -0.61}, "work_function_eV": {"the_layer_alone": 5.61, "with_it": 5.56}, "wavenumbers_cm-1": "271i 124 156 212 278 441 564 639 852 913 931 1817 2147 2174 2228", "to_the_nearest_spectators_Å": ["H5–O(l) 2.38", "H4–O(l) 2.58", "H4–C(l) 2.68"], "structure_Å": "Si1 0.00 0.00 2.25; H2 1.38 0.19 2.77; H3 -0.65 -1.17 2.89; H4 1.00 -0.92 0.87; H5 -0.78 1.23 2.60; Ni(s) 0.02 -0.37 -0.14; O(l) -1.72 2.72 0.99; O(l) 3.51 -0.35 1.02; C(l) 2.23 -3.28 1.14"}}, "notes": ["On the clean face, the saddle's mode hardly changes the reacting Si–H distance, so it's mainly another motion, such as a turn, a slide or an approach to the slab.", "The two faces' tops are bound in unlike ways, so their difference includes a change of path.", "In RPBE the reactant lies above the free molecule at this structure, so barriers and rates from that state mean little there."], "doubts": ["Some of these results are doubtful; see the notes after them."], "notes_on_the_results": {"doubts": ["SiH4*, with the layer, moves an atom of the slab by about 0.87 Å, so it doesn't simply lie on the face as that was cut.", "H*, with the layer, moves an atom of the slab by about 0.84 Å, so it doesn't simply lie on the face as that was cut.", "SiH3*, with the layer, moves an atom of the slab by about 0.78 Å, so it doesn't simply lie on the face as that was cut.", "The top, with the layer, moves an atom of the slab by about 0.8 Å, so it doesn't simply lie on the face as that was cut.", "In rev-vdW-DF2 the minimum just after the top is shallow, and lies about 1.60 eV above the products' own states. The way on from there wasn't followed, so the barrier may be too low."]}, "run_times": ["a search for a fragment's layers with the learned potential PET-MAD (132 atoms): 4,384 s on 16 vCPUs (AMD EPYC).", "anneals by molecular dynamics, and relaxations with a learned potential, and not DFT (110 atoms): 133 s on one shared H100.", "relaxations with a learned potential, and not DFT (110 atoms): 2 s on one shared H100.", "rev-vdW-DF2 relaxation of a slab in our DFT code, 5 runs (110 atoms): 96 to 243 s each on 16 vCPUs (AMD EPYC).", "rev-vdW-DF2 single point on a slab in our DFT code, with a search for lower electronic states, 3 runs (110 to 115 atoms): 34 to 464 s each on 16 vCPUs (AMD EPYC, Intel Xeon).", "a search for a fragment's poses with the learned potential PET-MAD (95 atoms): 354 s on 16 vCPUs (AMD EPYC).", "a search for a step's saddles with the learned potential PET-MAD, 2 runs (95 to 115 atoms): 1,756 to 3,122 s each on 16 vCPUs (AMD EPYC, Intel Xeon).", "a search for a fragment's poses among spectators with the learned potential PET-MAD (115 atoms): 851 s on 16 vCPUs (AMD EPYC).", "rev-vdW-DF2 search for a saddle and its ends in our DFT code, with the learned potential PET-MAD choosing the steps (115 atoms): 2,151 s on 16 vCPUs (Intel Xeon).", "r²SCAN+rVV10 single point on a slab in our DFT code, with a search for lower electronic states, 2 runs (110 to 115 atoms): 146 to 182 s each on 16 vCPUs (AMD EPYC).", "optB88-vdW single point on a slab in our DFT code, with a search for lower electronic states, 2 runs (110 to 115 atoms): 83 to 158 s each on 16 vCPUs (AMD EPYC, Intel Xeon).", "RPBE single point on a slab in our DFT code, with a search for lower electronic states, 2 runs (110 to 115 atoms): 42 to 45 s each on 16 vCPUs (AMD EPYC).", "rev-vdW-DF2 force constants of an adsorbate by finite differences in our DFT code (115 atoms): 519 s on 16 vCPUs (AMD EPYC)."]}